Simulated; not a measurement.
{"formula": "K2TiO2Se", "space_group": "C2/c", "property": "Bader charges", "method": {"name": "r²SCAN, with Bader's analysis of the density", "program": "our DFT code", "known_error": "In our tests on over 100 crystals, our DFT code's and VASP's mean charges of an element differed by 0.01 e in the median, and by about 0.3 e at most, in perchlorates, where our DFT code's match a calculation with all the electrons."}, "notes": ["A Bader charge is not an oxidation state: in a salt it's usually smaller, and in an alloy it also counts how the atoms share the space.", "Our own script averages the atoms' charges, and gives any maximum of the density on a bond between two like atoms of a non-metal or metalloid to those atoms.", "The remaining notes are on the crystal's structure and ground state.", "The gap in r²SCAN is typically 20 to 30% too narrow, by our tests."], "values": {"mean_charges_e": {"K": 0.82, "Ti": 2.13, "O": -1.25, "Se": -1.27}, "mean_basin_volumes_Å3": {"K": 20.6, "Ti": 8.3, "O": 17.1, "Se": 39.8}}, "structure": {"cell": {"a": 10.254, "b": 8.786, "c": 5.478, "beta": 90.45}, "sites": [["K", "8f", 0.1793, 0.1556, 0.2609], ["Ti", "4e", 0, 0.5537, 0.25], ["O", "8f", 0.1181, 0.4657, 0.4652], ["Se", "4e", 0, 0.8328, 0.25]], "relaxed_in": "r²SCAN", "starting_structure": "a calculated one from the Open Quantum Materials Database"}, "ground_state": {"method": "r²SCAN", "program": "our DFT code", "energy_above_hull_meV_per_atom": 20, "magnetic_order": "none"}, "run_times": {"this_property": ["Our DFT code, r²SCAN single point with Bader charges (12 atoms, 180 k-points): 24 s on 4 vCPUs (AMD EPYC)."]}}